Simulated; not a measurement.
{"formula": "Zr2FeIr2CuAl2", "space_group": "P-4m2", "property": "magnetocrystalline anisotropy and orbital moments", "method": {"name": "r²SCAN with spin–orbit coupling, in the projected form, by second variation, summed by tetrahedra", "program": "dft", "known_error": "On 20 ferromagnetic metals in our tests, given their measured structures and orders, it had the measured easy direction for 16 and the anisotropy constant within a factor of two for 10, but another order can reverse its sign. r²SCAN has no unique form for spins that can tilt. On 60 random magnets with small cells, in the DFT code but with smearing, older PAW data and coarser k-meshes, the spin–orbit part in its multicollinear form, which we trust less, differed from the projected form's by a median of 21%, and had the other sign for 6. In the projected form, second variation came within 10% of self-consistent runs for 56 of the 58 of those that had both."}, "notes": ["In the calculated order, spins are opposed in all of the Fe–Fe pairs at 4.43 Å and in none at 6.27 Å. The real crystal's pattern can be another.", "With so heavy an element, second variation can be a third off a self-consistent result.", "The anisotropy is for 0 K, and includes the dipolar energy. We haven't tested the orbital moments against measurements.", "An element's sites are numbered as they come in the structure.", "The remaining notes are on the crystal's structure and ground state.", "r²SCAN puts the magnetic metals Cr, Fe and Co too low in energy beside many of their compounds, so one that has been made can seem unstable, most of all where that element is among its competing phases.", "r²SCAN can give a metal moments that are too large, or that the real one lacks, and can choose the wrong order."], "structure": {"cell": {"a": 4.429, "c": 6.278}, "sites": [["Zr", "2g", 0, 0.5, 0.2483], ["Fe", "1a", 0, 0, 0], ["Ir", "1b", 0.5, 0.5, 0], ["Ir", "1d", 0, 0, 0.5], ["Cu", "1c", 0.5, 0.5, 0.5], ["Al", "2g", 0, 0.5, 0.7537]], "relaxed_in": "r²SCAN", "starting_structure": "a calculated one from the Open Quantum Materials Database"}, "values": {"anisotropy_constant_MJ_per_m3": 2.51, "anisotropy_energy_meV_per_magnetic_atom": 1.9, "easy_axis": "c", "direction_is_clear_of_the_k_point_error": true, "orbital_moments_μB": {"spins along c": {"Fe": 0.076, "Ir2": 0.009}, "spins along a": {"Fe": 0.078, "Ir2": 0.016}}}, "ground_state": {"method": "r²SCAN", "program": "dft", "energy_above_hull_meV_per_atom": 77, "magnetic_order": "antiferromagnetic"}, "notes_on_the_results": {"notes": ["Spin–orbit coupling is added to the collinear state by second variation. In r²SCAN the spin moments within atomic spheres are Fe ±2.35, Ir2 ±0.09 μB.", "The easy axis is c. Spins at right angles to it, along a, cost 1.93 meV per magnetic atom more, so K = 2.51 MJ/m³, to within about 0.17 from the k-points and how they are summed.", "In meV per magnetic atom, the energy along a less that along c is made of +1.67 from spin–orbit coupling in second variation with smearing, +0.26 from removing the smearing and +0.01 from the dipolar fields between the atoms (without a sample's shape). Half the change in each element's spin–orbit energy is Zr +0.04, Fe −0.01, Ir +1.39, Cu +0.01, Al −0.01. That splits what two elements cause together equally between them, and would add up to the first part if second order were exact.", "Orbital moments are means over a site's atoms, projected on orthogonalised (Löwdin) atomic orbitals, in second variation, and positive where parallel to the atom's spin.", "The dipolar part is summed over the spin density of the run without spin–orbit coupling. It leaves out each atom's field on itself, taking an atom to be all the points that lie nearest to it.", "In its projected form, r²SCAN sees the spin density only along the direction that is being tested, so a tilt of the spins away from that direction has no exchange field.", "The finest k-mesh has 5,832 points. The directions' energies are summed on it by tetrahedra, which have no smearing but converge more slowly with the k-mesh. The density, the spin and orbital moments and the elements' shares have a Gaussian smearing of 0.1 eV. The PAW data and the cutoff, of 627 eV, are the defaults of the DFT code."]}, "run_times": {"this_property": ["r²SCAN single point (16 atoms, 216 k-points, spin-polarised): 38 s on 8 vCPUs (Intel Xeon).", "NumPy and SciPy, dipolar sum over the spin density: 7 s on 8 vCPUs (Intel Xeon).", "r²SCAN single point with force-theorem magnetic anisotropy, continued from the converged state, 2 runs (16 atoms, 216 k-points, spin-polarised): 5.9 min (1,728-point k-mesh for the non-self-consistent bands) and 13 min (5,832-point k-mesh for the non-self-consistent bands) on 8 vCPUs (Intel Xeon).", "Together these used 2.6 vCPU-hours."]}}